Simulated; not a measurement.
{"formula": "Ca2Zn7In", "space_group": "P-4m2", "property": "Bader charges", "method": {"name": "r²SCAN, with Bader's analysis of the density", "program": "our DFT code", "known_error": "In our tests on over 100 crystals, our DFT code's and VASP's mean charges of an element differed by 0.01 e in the median, and by about 0.3 e at most, in perchlorates, where our DFT code's match a calculation with all the electrons."}, "notes": ["Sites are numbered by element in the order of the structure's list, and are given only where an element's atoms differ by 0.05 e or more.", "A Bader charge is not an oxidation state: in a salt it's usually smaller, and in an alloy it also counts how the atoms share the space.", "Our own script averages the atoms' charges, and gives any maximum of the density on a bond between two like atoms of a non-metal or metalloid to those atoms.", "Electrons between the atoms, as in an electride, count as an atom's unless the density has a maximum there."], "values": {"mean_charges_e": {"Ca": 1.4, "Zn": -0.37, "In": -0.19}, "charges_of_unlike_sites_e": {"Zn1": -0.25, "Zn2": -0.25, "Zn3": -0.22, "Zn4": -0.48, "Zn5": -0.47}, "mean_basin_volumes_Å3": {"Ca": 14.8, "Zn": 20.1, "In": 24.6}}, "structure": {"cell": {"a": 4.231, "c": 10.879}, "sites": [["Ca", "2g", 0, 0.5, 0.2389], ["Zn", "1a", 0, 0, 0], ["Zn", "1b", 0.5, 0.5, 0], ["Zn", "1c", 0.5, 0.5, 0.5], ["Zn", "2g", 0, 0.5, 0.6492], ["Zn", "2g", 0, 0.5, 0.8741], ["In", "1d", 0, 0, 0.5]], "relaxed_in": "r²SCAN", "starting_structure": "a calculated one from the Alexandria database"}, "ground_state": {"method": "r²SCAN", "program": "our DFT code", "energy_above_hull_meV_per_atom": 48, "magnetic_order": "none"}, "run_times": {"this_property": ["Our DFT code, r²SCAN single point with Bader charges (10 atoms, 432 k-points): 41 s on 4 vCPUs (AMD EPYC)."]}}